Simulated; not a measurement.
{"property": "capture of carriers at a defect's level", "host": "wurtzite AlN", "formula": "AlN", "space_group": "P6_3mc", "defect": "Li on a site of Al next to an interstitial H", "symbol": "Li_Al–H_i", "level": "(0/-1)", "series": ["Capture at the levels of Li_Al–H_i in wurtzite AlN", "Capture at the (0/-1) level of Li_Al in wurtzite AlN, alone and with a neighbouring defect", "Capture at the (0/-1) level of H_i in wurtzite AlN, alone and with a neighbouring defect"], "method": "Every value is calculated by DFT, and not measured, in our plane-wave PAW DFT code. Each is under its method's name: the screened hybrid HSE06; DD-r²SCAN, which is r²SCAN with a share of 1/ε∞ = 0.236 of unscreened exact exchange; the middle-range hybrid HISS; or plain r²SCAN, whose gap is too narrow. The cell has 160 sites, on r²SCAN's lattice, with one mean-value k-point and smooth cutoffs centred on 480 eV (HSE06 and HISS) and 510 eV (DD-r²SCAN and r²SCAN). Each charge's start came from a search of many sites, shapes and spins in r²SCAN and HSE06, on an earlier build. HSE06 relaxed those starts. To find two states that a downhill path joins, one charge's structure is then given the other charge and relaxed. Each method relaxed both states at those spins, and followed each along the line through the minima, with closed shells kept unpolarised. Lower electronic states were searched for at both minima's structures, and not at the other points. The points take a looser SCF tolerance than the default, which moved a test's energy by under 0.2 meV. Where the carrier leaves its orbital on the defect, the difference of the two curves is extended as a straight line. Levels have Kumagai and Oba's correction (Phys. Rev. B 89, 195205), and count from that method's own band edges. The ions beyond the cell are added, as a second vibration that a point charge displaces, to the relaxation energies, Huang–Rhys factors, light, barriers and cross-sections. Cross-sections follow Alkauskas, Yan and Van de Walle (Phys. Rev. B 90, 075202), on each method's anharmonic curves. All take HSE06's electron–phonon coupling with the bands within 26 meV of the edge, uncorrected for the cell's charge, and a point charge's Sommerfeld factor at HSE06's harmonic mean mass. That analysis is by our own code. There is no spin–orbit coupling, dispersion term, vibrational entropy or narrowing of the gap by vibrations.", "lab_check": {"result": "This kind missed most of the marks that were set before it was compared with measurements. Only its levels passed. The figures are HSE06's, mostly for Si, Ge and GaN, and no gate oxide or silicon nitride was checked.", "levels": "Passed in HSE06 and DD-r²SCAN, and missed in the other two. 55 of 57 were found, and missed by 0.13 eV on average (10% of the gap), and by up to 0.67. DD-r²SCAN's missed by 0.13, HISS's by 0.18 and r²SCAN's by 0.28. Differences within a host missed by 0.14 eV, which is 90% of their mean size, though those over 0.2 eV had the right sign in 93% of pairs. The only three in oxides (Ga₂O₃ and ZnO) were all about 0.4 eV too shallow (34 to 71% of their depth). HSE06's gaps of GaN and AlN are 8% too narrow, and the other hybrids' 5 to 16% too wide. Oxides' gaps may be further off.", "relaxation_energies": "Missed. 20 were too large by 0.17 eV on average (53% of the measured mean), as an offset and not a factor, and the other hybrids' were larger still. In GaN about 0.07 eV of that comes from how the measured ones are defined. Changes within a host were good to 28%, and those over 0.1 eV had the right sign in 96% of pairs. Ten phonon energies were 37% too low, largely as they leave out the ions beyond the cell.", "light": "Missed. All 16 energies were too low, by 0.45 eV on average (17%; DD-r²SCAN's missed by 12% and HISS's by 11%) and by up to 1.3 in ZnO, though changes over 0.2 eV within a host all had the right sign. Ten widths in GaN were within 11% on average, but their order was unreliable.", "cross_sections": "Missed badly. 30 of 44 got a value. The 16 that release under three times their relaxation energy were off by a median factor of 10, and by up to 10⁵. The other 14 were off by a median factor of about 6,000, and by up to 10¹⁰ or more, nearly all too low, as were all 7 at attractive centres.", "barriers": "Missed. The cross-sections' own had a value for only 11, which missed by 0.02 eV on average, or as much as their size. Of the 16 classical barriers on the curves, 8 were under 0.1 eV, and the rest were 0.12 to 2.3 eV. So a high barrier or a small cross-section here doesn't show that the real capture is slow."}, "known_error": "A random sample, of 69 levels of 25 defects, was repeated in HSE06 in a cell about twice as large, at one k-point. In gaps over 2 eV the levels moved by 0.3% of the gap on average, the relaxation energies by 1.5% of their mean and the barriers by 5% of theirs. In narrower gaps those were 1.3%, 7% and 27%, the last mostly in a few cases. Cross-sections typically moved under twofold, but at worst by over 10⁵ (in Ge). By the later, fuller set of those repeats, about one in nine distances between the minima, and one in seven Huang–Rhys factors, moved by 10% or more. Searching 26 crossings in all coordinates changed their barriers by about 20% of their mean, and lowered 5 by over 0.1 eV. In a small cell, VASP's HSE06 repeated 172 sums of the two relaxation energies to 0.3% of their mean in the wider gaps, and to 0.5% in the narrower. In one more it ended in another electronic state, and was 55% higher. A barrier that rests on an extended curve is rough. Searching 61 defects again, with three times the random moves, found a lower state at 7 of their 183 stable charges (4%).", "definitions": "Q is the mass-weighted distance along the straight line from the higher charge's minimum (x = 0) to the lower's (x = 1). A charge's relaxation energy is its energy at the other's structure above its own minimum. Its phonon energy is from the cell's curvature along Q about that minimum, and its Huang–Rhys factor counts the phonons in its relaxation. A barrier on the curves is the least classical energy at which the two states meet, with the carrier at its band's edge. Tunnelling or a crossing off the line can make a real activation energy far lower, and a repulsive centre's field adds to it. Marcus's is (released − λ)²/4λ, for the mean relaxation energy λ, where the two are within twofold. A capture is inverted if it releases more than the final charge's relaxation energy. Light's energies are vertical ones, between the level and that band's edge. They're given where they lie in the gap and both charges keep the carrier on the defect, and don't show that it glows. A width is at half height, for a Gaussian. It takes one vibration along the line for all those in the cell, and so is narrower than they would give wherever soft and stiff ones both take part. A cross-section is for direct capture by many phonons alone, into one final structure, and is the coefficient over √(3kT/m), with the density-of-states mass. It leaves out capture through excited or hydrogen-like states, other vibrations, Auger capture and light, so a real one can be far larger. The carrier is taken to be in its band, though many oxides trap holes by themselves. A host's atom between the sites, with an empty site beside it, has sometimes just swung aside by about 1 Å, with its bonds whole. A small v is a vacancy.", "notes_with_values_in_HSE06_unless_they_name_another_method": ["Some of these results are doubtful; see the notes after them."], "band_gap_eV": {"HSE06": 5.59, "DD-r²SCAN": 6.65, "HISS": 6.62, "r²SCAN": 4.91}, "level_above_valence_band_eV": {"HSE06": 1.07, "DD-r²SCAN": 1.62, "HISS": 1.55, "r²SCAN": 0.62}, "distance_between_the_minima_u½Å": {"HSE06": 1.25, "DD-r²SCAN": 1.27, "HISS": 1.3, "r²SCAN": 1.03}, "longest_move_of_an_atom_Å": {"HSE06": 0.13, "DD-r²SCAN": 0.13, "HISS": 0.13, "r²SCAN": 0.11}, "part_of_each_relaxation_energy_from_ions_beyond_the_cell_eV": 0.2, "states": [{"charge": 0, "net_spin_μB": 1, "structure_in_HSE06": "One Li lies 0.78 Å from a 4-fold site of Al, with 1 H at 1.83 Å, 4 N at 1.88 to 2.26 Å and 3 Al at 2.51 to 2.62 Å. One H lies between the sites, with 1 N at 1.01 Å. Those two atoms are 1.83 Å apart.", "relaxation_energy_eV": {"HSE06": 0.68, "DD-r²SCAN": 0.85, "HISS": 0.95, "r²SCAN": 0.44}, "phonon_energy_meV": {"HSE06": 56, "DD-r²SCAN": 59, "HISS": 60, "r²SCAN": 49}, "Huang_Rhys_factor": {"HSE06": 10.0, "DD-r²SCAN": 13.0, "HISS": 14.0, "r²SCAN": 6.7}}, {"charge": -1, "net_spin_μB": 0, "structure_in_HSE06": "One Li lies 0.69 Å from a 4-fold site of Al, with 1 H at 1.76 Å, 4 N at 1.92 to 2.36 Å and 3 Al at 2.56 Å. One H lies between the sites, with 1 N at 1.01 Å. Those two atoms are 1.76 Å apart.", "relaxation_energy_eV": {"HSE06": 0.89, "DD-r²SCAN": 0.96, "HISS": 1.01, "r²SCAN": 0.68}, "phonon_energy_meV": {"HSE06": 62, "DD-r²SCAN": 64, "HISS": 65, "r²SCAN": 63}, "Huang_Rhys_factor": {"HSE06": 13.0, "DD-r²SCAN": 14.0, "HISS": 14.0, "r²SCAN": 9.4}}], "electron_capture": {"reaction": "Li_Al–H_i(0) + e⁻ → Li_Al–H_i(-1)", "centre": "neutral", "energy_released_eV": {"HSE06": 4.52, "DD-r²SCAN": 5.03, "HISS": 5.07, "r²SCAN": 4.29}, "barrier_on_the_curves_eV": {"HSE06": "over 2.5", "DD-r²SCAN": "over 2.5", "HISS": "over 2.5", "r²SCAN": "over 2.5"}, "Marcus's_barrier_eV": {"HSE06": "over 2.5", "DD-r²SCAN": "over 2.5", "HISS": "over 2.5", "r²SCAN": "over 2.5"}, "emitted_light_eV": {"HSE06": 3.63, "DD-r²SCAN": 4.07, "HISS": 4.05, "r²SCAN": 3.61}, "its_width_at_0_K_eV": {"HSE06": 0.6, "DD-r²SCAN": 0.62, "HISS": 0.64, "r²SCAN": 0.57}, "absorbed_light_that_frees_the_carrier_eV": {"HSE06": 5.2, "DD-r²SCAN": 5.87, "HISS": 6.01, "r²SCAN": 4.73}, "doubts_on_the_cross_section": "In HSE06 the capture releases over three times its relaxation energy, where one vibration gives far too little, and other routes usually take over.", "direct_multiphonon_cross_section_at_300_K_cm²": {"HSE06": "under 1e-24", "DD-r²SCAN": "under 1e-24", "HISS": "under 1e-24", "r²SCAN": "under 1e-24"}, "in_HSE06": {"coupling_eV_per_u½Å": 0.0019, "coupling_taken_at": "Li_Al–H_i(0)", "Sommerfeld_factor_at_300_K": 1.0}}, "hole_capture": {"reaction": "Li_Al–H_i(-1) + h⁺ → Li_Al–H_i(0)", "centre": "attractive", "energy_released_eV": {"HSE06": 1.07, "DD-r²SCAN": 1.62, "HISS": 1.55, "r²SCAN": 0.62}, "barrier_rests_on_an_extended_curve_in": "HSE06, DD-r²SCAN, HISS and r²SCAN", "barrier_on_the_curves_eV": {"HSE06": 0.05, "r²SCAN": 0.03}, "Marcus's_barrier_eV": {"HSE06": 0.03, "DD-r²SCAN": 0.14, "HISS": 0.08, "r²SCAN": 0.0}, "emitted_light_eV": {"HSE06": 0.39, "DD-r²SCAN": 0.77, "HISS": 0.61, "r²SCAN": 0.18}, "its_width_at_0_K_eV": {"DD-r²SCAN": 0.51}, "absorbed_light_that_frees_the_carrier_eV": {"HSE06": 1.96, "DD-r²SCAN": 2.58, "HISS": 2.56, "r²SCAN": 1.3}, "doubts_on_the_cross_section": "A value over 2.7e-14 cm² passes what s-wave scattering allows at 300 K, so it only shows that the capture is very fast.", "direct_multiphonon_cross_section_at_300_K_cm²": {"HSE06": 6.5e-14, "DD-r²SCAN": 2.9e-15, "HISS": 2.1e-14, "r²SCAN": 9.1e-14}, "its_range_among_the_hybrids_in_decades": 1.4, "in_HSE06": {"coupling_eV_per_u½Å": 0.047, "coupling_taken_at": "Li_Al–H_i(0)", "Sommerfeld_factor_at_300_K": 16.0, "coefficient_at_300_K_cm³_per_s": 6.1e-07, "cross_section_cm²": {"150 K": 1.2e-13, "450 K": 4.8e-14}, "its_activation_energy_near_300_K_eV": -0.02}}, "agreement_between_methods": {"the_level_lies": {"in the gap's lower half": "HSE06, DD-r²SCAN, HISS and r²SCAN"}, "the_lower_barrier_on_the_curves_is": {"the hole's": "HSE06, DD-r²SCAN, HISS and r²SCAN"}, "the_electron's_capture_is": {"inverted": "HSE06, DD-r²SCAN, HISS and r²SCAN"}, "the_hole's_capture_is": {"inverted": "HSE06, DD-r²SCAN, HISS and r²SCAN"}, "range_of_λ_among_the_hybrids_as_percent_of_its_mean": 22}, "atoms_in_HSE06": {"orbital_that_takes_the_carrier": "By Löwdin's projections at x = 0.5 and one k-point, which can make like atoms differ, it has 63% on N4 (mostly p), 5% on N3 (mostly p) and 5% on N6 (mostly p), and 3% on the half of the atoms that is furthest from the defect.", "bonds_and_near_distances_that_change_most_Å_from_0_to_-1": ["N4–Li1 2.098 → 1.921", "N5–Li1 2.255 → 2.358", "Al4–N4 1.929 → 1.842", "N4–Al5 1.892 → 1.820", "Al6–N4 1.892 → 1.820", "Li1–H1 1.833 → 1.764"], "columns": "atom | place at x = 0, in Å from the defect's middle | move to x = 1, in Å | moments at x = 0 and 1, in μB | Bader charges likewise", "nearest_atoms": ["Li1 | -0.02 -0.01 -0.92 | -0.05 -0.03 0.09 | 0.02 0.00 | 0.86 0.85", "H1 | 0.02 0.01 0.92 | -0.09 -0.06 0.02 | 0.00 0.00 | 0.32 0.33", "N1 | -0.07 -0.04 1.92 | 0.00 0.00 0.02 | 0.01 0.00 | -2.03 -2.04", "N2 | -0.09 1.86 -0.78 | 0.02 0.02 0.00 | 0.02 0.00 | -2.43 -2.44", "N3 | 1.57 -1.01 -0.78 | 0.02 0.01 0.00 | 0.02 0.00 | -2.43 -2.44", "N4 | -1.83 -1.06 -0.83 | 0.10 0.06 0.05 | 0.67 0.00 | -1.81 -2.44", "N5 | -0.06 -0.04 -3.17 | -0.01 -0.01 -0.01 | 0.01 0.00 | -2.49 -2.49", "Al1 | 1.52 -0.97 2.38 | 0.00 0.00 -0.01 | 0.00 0.00 | 2.48 2.48", "Al2 | -0.07 1.80 2.38 | 0.00 0.00 -0.01 | 0.00 0.00 | 2.48 2.48", "Al3 | -1.66 -0.96 2.38 | -0.01 -0.01 -0.01 | 0.00 0.00 | 2.48 2.48", "Al4 | -1.65 -0.95 -2.75 | -0.01 -0.01 0.13 | 0.03 0.00 | 2.48 2.48", "Al5 | -3.23 0.00 -0.12 | 0.07 -0.06 -0.04 | 0.03 0.00 | 2.48 2.48", "Al6 | -1.61 -2.80 -0.12 | -0.01 0.09 -0.04 | 0.03 0.00 | 2.48 2.48", "N6 | -4.74 -0.94 -0.74 | -0.01 0.00 0.01 | 0.04 0.00 | -2.45 -2.49"]}, "curves_in_HSE06": {"columns": "x | Q in u½Å | the cell's energy in eV above its own minimum, of Li_Al–H_i(0) | of Li_Al–H_i(-1). Brackets mark a point that the curve leaves out, as one charge's electrons are changing their state there or before it, and a dash one that wasn't obtained.", "points": ["-2.12 | -2.66 | 2.589 | 5.950", "-1.54 | -1.93 | 1.393 | 4.088", "-1.01 | -1.26 | 0.598 | 2.621", "-0.49 | -0.62 | 0.144 | 1.496", "0.00 | 0.00 | 0.000 | 0.689", "0.25 | 0.31 | 0.036 | 0.393", "0.50 | 0.63 | 0.140 | 0.177", "0.75 | 0.94 | 0.300 | 0.045", "1.00 | 1.25 | (0.483) | 0.000", "1.44 | 1.80 | (0.704) | 0.147", "1.89 | 2.36 | – | 0.610", "2.34 | 2.92 | – | 1.412", "2.79 | 3.49 | – | 2.615"]}, "host_crystal": {"primitive_cell_Å": ["3.1071 0.0000 0.0000", "-1.5536 2.6908 0.0000", "0.0000 0.0000 4.9789"], "supercell_matrix": [[-4, 0, 0], [1, -2, 2], [2, 5, 0]], "nearest_image_Å": 12.4, "means_over_directions_in_r²SCAN": {"optical_permittivity": 4.24, "static_permittivity": 8.23, "mean_longitudinal_optical_phonon_meV": 113}, "masses_of_one_band_and_valley_in_HSE06": {"electron": {"density_of_states": 0.3, "harmonic_mean": 0.3}, "hole": {"density_of_states": 1.6, "harmonic_mean": 0.64}}}, "notes_on_the_results": {"notes_with_values_in_HSE06_unless_they_name_another_method": ["In HSE06 the carrier changes its orbital on the defect between the minima. The curves keep to one orbital, so barriers beyond that change are less sure."]}, "run_times": ["HSE06 relaxation and search for lower electronic states in our DFT code, 3 runs (161 atoms): 18 to 23 s each on one H100.", "HSE06 in our DFT code: both charges' relaxations, the points of both curves, and the searches for lower electronic states (161 atoms): 121 s on one H100.", "HSE06 relaxation of the perfect supercell, and band edges in the primitive cell, in our DFT code (160 atoms): 16 s on one H200.", "HSE06 electron–phonon couplings with the band edges in our DFT code (161 atoms): 86 s on one H100.", "DD-r²SCAN in our DFT code: both charges' relaxations, the points of both curves, and the searches for lower electronic states (161 atoms): 148 s on one H100.", "DD-r²SCAN relaxation of the perfect supercell, and band edges in the primitive cell, in our DFT code (160 atoms): 17 s on one H200.", "HISS in our DFT code: both charges' relaxations, the points of both curves, and the searches for lower electronic states (161 atoms): 222 s on one H100.", "HISS relaxation of the perfect supercell, and band edges in the primitive cell, in our DFT code (160 atoms): 34 s on one H200.", "r²SCAN in our DFT code: both charges' relaxations, the points of both curves, and the searches for lower electronic states (161 atoms): 500 s on 32 vCPUs (AMD EPYC 9755).", "r²SCAN relaxation of the perfect supercell, and band edges in the primitive cell, in our DFT code (160 atoms): 12 s on one H200."]}